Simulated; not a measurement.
{"material": "amorphous SiO₂/largely crystalline HfO₂ with an oxide layer of 75% Ce and 25% Nb", "family": "dipole layers between amorphous silica and largely crystalline hafnia", "design": {"dopant": "Nb", "codopant": "Ce", "share": 75}, "added_cations_1e14_per_cm2": {"Ce": 5.44, "Nb": 1.81}, "method": "Learned potentials made this structure. NEP89 quenched the two films, and PET-MAD relaxed them, and then, with every mass set to 25 u, melted the middle of the stack at 5000 K, held it at 3200 K for 4.5 ps, cooled it to 1400 K in 9 ps and then to 100 K, and relaxed it. r²SCAN at 500 eV (PAW, Γ point, dipole correction) then relaxed it for up to 12 steps, towards 0.12 eV/Å. Atoms tagged 0 stayed where the potentials put them, and those tagged 2 moved as one body. The undoped stacks' and crystalline oxides' values were calculated beforehand in the DFT code, with the same PAW files. A threshold shift is the vacuum step of a blank, which is the same stack with a layer of HfO₂, less this stack's.", "check_against_measurements": "This method missed its check: for six elements, differences between mean shifts were 0.32 V off, where 0.25 was allowed and predicting no change gives 0.44. That supports a large change's direction, and not its size. The other quantities are unchecked. No measured shift was compared for Ce. No measured shift was compared for Nb.", "limits": "There is no silicon channel, gate metal or fixed charge, and the layer was put at the interface by hand. The potentials have no explicit long-range electrostatics. PET-MAD's energies favour large dipoles more than r²SCAN's do, so it probably exaggerates differences between layers. The slab's free faces can set its gap. The melt's height is fixed by an assumed volume for each oxide, which the added thickness mostly repeats.", "note": "This is one small glass. Its step scatters from glass to glass by 0.6 to 1.2 V, depending on the layer, so only the mean of many is a prediction. A state's shares are as the DFT code divides it among the atoms, and another division would give other shares.", "zero_of_the_shifts": "The blank only adds HfO₂ to HfO₂, which should shift nothing, yet its vacuum step lies 0.26 ± 0.05 V from that of the stack with no layer, for an unknown cause. So the zero of these shifts is unsure by about that much, and those from the blank were mostly more negative than the measured ones.", "threshold_shift_of_all_cells_V": {"mean": -0.548, "standard_error": 0.058, "cells": 121, "mean_from_the_stack_with_no_layer": -0.285}, "r2SCAN": {"vacuum_step_hafnia_less_silica_eV": -0.544, "slab_gap_eV": 0.672, "highest_filled_state_shares": {"Si": 0.0, "O": 0.95, "Hf": 0.05, "Nb": 0.0, "Ce": 0.0}, "lowest_empty_state_shares": {"Si": 0.0, "O": 0.04, "Hf": 0.0, "Nb": 0.0, "Ce": 0.96}, "threshold_shift_V": -1.373, "largest_force_left_eV_per_angstrom": 0.372, "dopants": {"Ce": {"effective_coordination_number": 3.98, "oxygen_bond_angstrom": 2.165, "share_of_its_oxygens_on_Si": 0.32, "share_of_its_oxygens_on_Hf": 0.59}, "Nb": {"effective_coordination_number": 4.39, "oxygen_bond_angstrom": 1.899, "share_of_its_oxygens_on_Si": 0.38, "share_of_its_oxygens_on_Hf": 0.38}}, "Si_O_Si_bridges": 42, "oxygens_on_one_Si": 12, "O_O_bonds": 0}, "structure_from_the_learned_potentials": {"cell_angstrom": [10.5, 10.5, 29.0], "elements": "Si Si O O Si O Si O O O O O Si O O O Si O O O O Si O O Si O O O O O Si O O O O O O Si O O Si O O O Si O O O O O O Si O Si O O O Si O Si Si O Si Si Si Si Si O Si O Si O O O O Hf O Hf O O Hf O O Hf Hf Hf O Hf Hf O Hf O O O O O O O O Hf Hf O O O Hf Hf O Hf O O O O O Hf O O Hf Hf O O O Hf O O O O O Hf O O O Hf Hf O O O O Hf Hf Hf O O O O Nb Ce O O O O O O O O Ce Ce O O Ce O O O Ce O Ce O O O Nb", "tags": "1110110010101001010011110011100110001110111001110010000001111010000001102221222211111211211112222121222122122211211222111121112111222122112121211111111111111111111111111", "positions_angstrom": [[10.08, 8.157, 12.949], [7.307, 6.673, 12.46], [9.707, 7.637, 9.661], [8.092, 8.083, 7.47], [0.27, 3.032, 8.814], [1.708, 7.144, 19.59], [3.524, 4.917, 7.495], [3.116, 3.634, 6.551], [1.6, 9.089, 9.503], [4.098, 6.416, 5.004], [3.942, 3.051, 10.992], [0.769, 2.7, 5.574], [0.069, 8.976, 10.073], [2.774, 8.664, 5.973], [2.64, 6.227, 7.136], [7.719, 1.568, 9.312], [5.498, 5.743, 5.636], [0.762, 4.381, 9.567], [1.29, 6.825, 5.048], [4.812, 10.078, 5.568], [4.184, 8.649, 10.169], [4.758, 3.453, 9.638], [0.122, 9.02, 11.677], [3.202, 0.525, 10.446], [6.309, 0.128, 5.762], [5.06, 5.32, 7.142], [7.338, 2.818, 12.704], [3.692, 6.284, 11.176], [3.602, 4.446, 9.03], [6.863, 2.955, 7.205], [2.055, 2.389, 6.53], [5.107, 2.093, 8.838], [9.714, 5.316, 14.76], [10.346, 6.828, 7.389], [1.585, 2.335, 8.089], [8.13, 5.674, 8.483], [6.722, 1.969, 17.899], [6.974, 1.306, 12.317], [5.612, 1.125, 11.436], [6.619, 6.899, 5.58], [8.975, 1.01, 10.134], [9.661, 10.194, 9.51], [5.89, 6.759, 9.596], [3.594, 10.123, 8.003], [2.75, 7.057, 5.742], [7.683, 5.697, 11.187], [6.188, 4.179, 9.755], [6.677, 0.418, 13.626], [6.418, 1.572, 5.002], [9.166, 7.465, 5.148], [8.572, 7.645, 12.605], [3.431, 10.082, 6.396], [10.021, 4.987, 5.637], [7.791, 7.989, 5.862], [2.642, 0.963, 6.032], [6.151, 4.342, 5.028], [6.517, 0.387, 7.347], [4.87, 7.309, 10.764], [10.119, 2.159, 10.046], [3.131, 9.706, 9.515], [4.015, 1.449, 11.502], [9.66, 3.036, 7.558], [6.999, 5.572, 9.709], [9.029, 7.041, 8.309], [10.364, 6.546, 5.778], [6.956, 3.012, 5.572], [6.589, 1.735, 8.232], [8.534, 3.008, 5.175], [9.867, 3.431, 5.983], [8.327, 0.709, 11.586], [7.983, 1.951, 16.888], [7.341, 9.453, 5.309], [5.908, 7.394, 23.991], [8.3, 9.143, 21.984], [3.1, 0.393, 23.939], [2.731, 3.542, 17.34], [5.579, 2.144, 22.18], [9.717, 0.39, 22.47], [5.908, 0.394, 23.992], [3.051, 9.144, 21.982], [1.279, 5.881, 14.932], [4.048, 2.145, 18.387], [1.851, 3.913, 19.332], [2.781, 2.105, 19.919], [0.208, 0.508, 18.584], [7.052, 9.143, 23.569], [1.322, 9.235, 18.274], [8.027, 2.306, 19.835], [4.466, 7.394, 22.465], [9.838, 9.179, 14.2], [2.664, 9.072, 19.899], [6.467, 9.221, 18.373], [1.569, 1.85, 18.006], [5.579, 5.643, 22.179], [3.05, 2.145, 21.982], [0.658, 0.39, 23.995], [3.05, 5.647, 21.983], [1.167, 4.113, 12.963], [8.348, 3.894, 23.944], [8.3, 5.51, 19.906], [1.804, 5.641, 23.57], [5.908, 3.895, 23.993], [0.329, 9.142, 22.182], [3.311, 1.472, 12.908], [7.053, 5.643, 23.57], [1.803, 2.141, 23.57], [9.429, 5.746, 18.212], [7.053, 2.142, 23.57], [0.658, 3.892, 23.998], [3.099, 3.893, 23.938], [6.901, 0.541, 20.023], [3.682, 5.243, 17.961], [8.3, 2.144, 21.985], [5.421, 7.528, 18.45], [7.074, 4.05, 19.554], [3.1, 7.394, 23.941], [9.716, 7.391, 22.47], [4.467, 3.894, 22.466], [4.189, 0.413, 20.348], [9.158, 1.916, 18.07], [1.436, 7.181, 16.42], [3.018, 5.452, 19.821], [0.328, 5.641, 22.183], [9.442, 3.82, 20.42], [3.224, 5.867, 14.31], [9.547, 7.519, 20.247], [0.328, 2.142, 22.185], [5.345, 0.549, 18.591], [4.117, 3.861, 20.475], [10.489, 0.034, 16.481], [0.66, 7.391, 23.994], [1.805, 9.14, 23.569], [9.716, 3.891, 22.471], [7.881, 0.517, 16.065], [8.349, 7.394, 23.944], [8.349, 0.392, 23.942], [1.63, 0.368, 20.144], [7.966, 9.203, 19.843], [4.468, 0.395, 22.467], [0.053, 7.525, 18.378], [5.578, 9.144, 22.179], [9.449, 0.439, 20.294], [8.3, 5.645, 21.985], [2.226, 10.423, 14.991], [9.159, 9.438, 15.939], [5.027, 6.644, 14.916], [9.449, 7.636, 16.468], [7.002, 5.906, 13.865], [9.246, 9.273, 18.286], [7.17, 8.588, 15.461], [3.951, 9.283, 18.41], [5.892, 7.463, 12.07], [4.253, 7.344, 20.187], [3.498, 2.633, 15.706], [8.265, 5.664, 16.291], [1.998, 2.065, 14.514], [1.393, 4.138, 15.945], [0.668, 7.001, 13.232], [1.987, 4.979, 11.332], [4.626, 8.858, 14.424], [6.417, 6.223, 17.018], [8.158, 3.243, 15.913], [2.794, 9.15, 16.339], [7.04, 7.19, 19.707], [9.174, 3.448, 13.68], [10.263, 1.91, 14.093], [5.006, 0.157, 16.477], [4.327, 7.548, 16.653], [5.98, 9.949, 15.081]]}, "structure_after_r2SCAN": {"cell_angstrom": [10.5, 10.5, 29.0], "elements": "Si Si O O Si O Si O O O O O Si O O O Si O O O O Si O O Si O O O O O Si O O O O O O Si O O Si O O O Si O O O O O O Si O Si O O O Si O Si Si O Si Si Si Si Si O Si O Si O O O O Hf O Hf O O Hf O O Hf Hf Hf O Hf Hf O Hf O O O O O O O O Hf Hf O O O Hf Hf O Hf O O O O O Hf O O Hf Hf O O O Hf O O O O O Hf O O O Hf Hf O O O O Hf Hf Hf O O O O Nb Ce O O O O O O O O Ce Ce O O Ce O O O Ce O Ce O O O Nb", "tags": "1110110010101001010011110011100110001110111001110010000001111010000001102221222211111211211112222121222122122211211222111121112111222122112121211111111111111111111111111", "positions_angstrom": [[10.031, 7.906, 12.807], [7.254, 6.544, 12.394], [9.705, 7.638, 9.652], [8.092, 8.083, 7.47], [0.28, 3.048, 8.81], [1.252, 6.686, 19.557], [3.524, 4.917, 7.495], [3.116, 3.634, 6.551], [1.612, 9.071, 9.504], [4.098, 6.416, 5.004], [3.979, 2.999, 10.989], [0.769, 2.7, 5.574], [0.084, 8.954, 10.081], [2.774, 8.664, 5.973], [2.64, 6.227, 7.136], [7.722, 1.54, 9.312], [5.498, 5.743, 5.636], [0.779, 4.382, 9.585], [1.29, 6.825, 5.048], [4.812, 10.078, 5.568], [4.226, 8.664, 10.14], [4.732, 3.416, 9.607], [0.145, 8.915, 11.688], [3.19, 0.514, 10.438], [6.309, 0.128, 5.762], [5.06, 5.32, 7.142], [7.191, 2.702, 12.836], [3.614, 6.287, 11.006], [3.579, 4.408, 9.015], [6.863, 2.955, 7.205], [2.055, 2.389, 6.53], [5.08, 2.066, 8.79], [9.628, 4.932, 14.674], [10.346, 6.828, 7.389], [1.585, 2.335, 8.089], [8.13, 5.674, 8.483], [6.551, 1.518, 17.783], [6.933, 1.214, 12.299], [5.693, 1.048, 11.265], [6.619, 6.899, 5.58], [8.992, 1.025, 10.139], [9.678, 10.19, 9.563], [5.881, 6.729, 9.523], [3.594, 10.123, 8.003], [2.75, 7.057, 5.742], [7.644, 5.577, 11.138], [6.164, 4.14, 9.686], [6.63, 0.192, 13.497], [6.418, 1.572, 5.002], [9.166, 7.465, 5.148], [8.483, 7.568, 12.462], [3.431, 10.082, 6.396], [10.021, 4.987, 5.637], [7.791, 7.989, 5.862], [2.642, 0.963, 6.032], [6.151, 4.342, 5.028], [6.517, 0.387, 7.347], [4.848, 7.272, 10.672], [10.129, 2.167, 10.029], [3.137, 9.696, 9.507], [4.107, 1.389, 11.449], [9.66, 3.036, 7.558], [6.975, 5.531, 9.657], [9.029, 7.041, 8.309], [10.364, 6.546, 5.778], [6.956, 3.012, 5.572], [6.589, 1.735, 8.232], [8.534, 3.008, 5.175], [9.867, 3.431, 5.983], [8.404, 0.809, 11.639], [7.835, 1.588, 16.799], [7.341, 9.453, 5.309], [5.465, 7.002, 23.916], [7.857, 8.751, 21.909], [2.657, 0.001, 23.864], [2.867, 3.384, 17.303], [5.136, 1.752, 22.106], [9.274, -0.002, 22.395], [5.464, 0.002, 23.917], [2.608, 8.752, 21.907], [1.172, 5.51, 14.632], [3.887, 1.851, 18.326], [1.652, 3.663, 18.946], [2.483, 1.73, 19.776], [-0.062, 0.129, 18.542], [6.609, 8.751, 23.494], [0.927, 8.762, 18.283], [7.718, 1.86, 19.753], [4.023, 7.001, 22.39], [9.873, 8.732, 14.198], [2.336, 8.736, 19.815], [6.054, 8.779, 18.321], [1.425, 1.379, 17.977], [5.136, 5.251, 22.104], [2.607, 1.752, 21.908], [0.215, -0.002, 23.92], [2.607, 5.254, 21.908], [1.08, 3.85, 12.881], [7.905, 3.502, 23.869], [7.787, 5.036, 19.84], [1.36, 5.248, 23.495], [5.464, 3.502, 23.918], [-0.115, 8.75, 22.107], [3.589, 1.335, 12.922], [6.61, 5.25, 23.495], [1.36, 1.749, 23.495], [8.947, 5.379, 18.17], [6.609, 1.75, 23.495], [0.215, 3.499, 23.923], [2.656, 3.501, 23.863], [6.508, 0.142, 19.947], [3.696, 5.166, 18.032], [7.857, 1.752, 21.91], [4.973, 7.009, 18.266], [6.628, 3.544, 19.524], [2.657, 7.002, 23.866], [9.273, 6.999, 22.395], [4.024, 3.502, 22.391], [3.791, 0.002, 20.194], [8.975, 1.572, 18.001], [1.462, 7.045, 15.787], [2.655, 5.164, 19.819], [-0.115, 5.249, 22.108], [9.047, 3.427, 20.328], [3.043, 5.543, 13.746], [9.037, 7.159, 20.218], [-0.116, 1.75, 22.11], [5.061, 0.142, 18.457], [3.649, 3.476, 20.4], [10.386, -0.444, 16.455], [0.217, 6.999, 23.92], [1.362, 8.748, 23.494], [9.273, 3.499, 22.396], [7.838, 0.192, 15.927], [7.906, 7.002, 23.869], [7.906, -0.0, 23.867], [1.258, -0.002, 20.112], [7.526, 8.82, 19.741], [4.024, 0.003, 22.392], [-0.438, 7.124, 18.506], [5.135, 8.752, 22.104], [9.058, 0.042, 20.199], [7.857, 5.253, 21.91], [2.196, 10.372, 14.937], [9.026, 9.01, 15.875], [4.83, 6.497, 14.632], [9.371, 7.205, 16.428], [6.935, 5.796, 13.797], [8.832, 8.885, 18.184], [7.07, 8.31, 15.348], [3.558, 8.907, 18.239], [5.83, 7.311, 12.008], [3.825, 7.019, 20.106], [3.67, 2.513, 15.678], [8.027, 5.352, 16.123], [2.17, 1.948, 14.436], [1.548, 3.954, 15.845], [0.515, 6.61, 12.86], [1.948, 4.997, 11.42], [4.617, 8.649, 14.121], [6.133, 5.871, 16.707], [8.025, 2.901, 15.843], [2.372, 8.938, 16.268], [6.565, 6.681, 19.516], [9.171, 3.007, 13.685], [10.418, 1.632, 14.174], [4.895, -0.156, 16.337], [4.135, 7.34, 16.34], [5.897, 9.706, 14.942]]}, "run_times": ["melt and quench of 2 cells with the learned potential PET-MAD, 64 runs (169 atoms): 2,095 to 5,695 s each on 4 vCPUs (AMD EPYC, Intel Xeon).", "r²SCAN relaxation, 127 runs (169 atoms): 546 to 6,864 s each on 16 vCPUs (AMD EPYC, Intel Xeon).", "HSE06 single point, 4 runs (169 atoms): 672 to 1,962 s each on 16 vCPUs (AMD EPYC, Intel Xeon).", "r²SCAN relaxation, with no result as it passed its time limit: 21,604 s on 16 vCPUs (Intel Xeon)."]}